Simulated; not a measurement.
{"formula": "CsNiVBr6", "space_group": "C2", "property": "Bader charges", "method": {"name": "r²SCAN+U+rVV10 (U = 2.4 eV on Ni and 1 eV on V), with Bader's analysis of the density", "program": "our DFT code", "known_error": "In our tests on over 100 crystals, our DFT code's and VASP's mean charges of an element differed by 0.01 e in the median, and by about 0.3 e at most, in perchlorates, where our DFT code's match a calculation with all the electrons."}, "notes": ["A Bader charge is not an oxidation state: in a salt it's usually smaller, and in an alloy it also counts how the atoms share the space.", "Our own script averages the atoms' charges, and gives any maximum of the density on a bond between two like atoms of a non-metal or metalloid to those atoms.", "The remaining notes are on the crystal's structure and ground state.", "The crystal's structure is within 0.1 Å of space group P312.", "In our tests on five chlorides and bromides, the gap in r²SCAN with a U was up to 1.5 eV too narrow.", "r²SCAN+U+rVV10 can choose the wrong magnetic order, or give one to a crystal that really has none.", "With a U, an order of the d orbitals can distort a crystal far more than it really does."], "caution": "The crystal's structure or ground state is in some doubt; see the notes after the results.", "structure": {"cell": {"a": 6.571, "b": 11.364, "c": 8.171, "beta": 90.35}, "sites": [["Cs", "2a", 0, 0, 0], ["Ni", "2b", 0, 0.6671, 0.5], ["V", "2b", 0, 0.3317, 0.5], ["Br", "4c", 0.1316, 0.4999, 0.6798], ["Br", "4c", 0.1815, 0.1833, 0.6783], ["Br", "4c", 0.1815, 0.8194, 0.6779]], "relaxed_in": "r²SCAN+U+rVV10 (U = 2.4 eV on Ni and 1 eV on V)", "starting_structure": "a calculated one from the Alexandria database"}, "values": {"mean_charges_e": {"Cs": 0.88, "Ni": 1.03, "V": 1.64, "Br": -0.59}, "mean_basin_volumes_Å3": {"Cs": 39.3, "Ni": 11.1, "V": 10.3, "Br": 35.5}}, "ground_state": {"method": "r²SCAN+U+rVV10", "program": "our DFT code", "energy_above_hull_meV_per_atom": 64, "magnetic_order": "ferrimagnetic"}, "notes_on_the_results": {"notes": ["The basins leave out 10% of the cell, where the density is under 0.001 electrons per bohr³.", "The remaining notes are on the crystal's structure and ground state.", "The crystal's relaxation began in space group P312 with 9 atoms in the primitive cell, and didn't keep that symmetry."]}, "run_times": {"this_property": ["Our DFT code, r²SCAN+U+rVV10 single point with Bader charges (9 atoms, 144 k-points, spin-polarised): 71 s on 16 vCPUs (Intel Xeon)."]}}